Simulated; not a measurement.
{"formula": "CuCd2GaTe4", "space_group": "I-42m", "property": "spin–orbit splittings at the band edges", "method": {"name": "r²SCAN with spin–orbit coupling", "program": "dft", "known_error": "In our tests on 11 semiconductors with no atom heavier than tellurium, r²SCAN's split-off energies were typically 5% under the measured ones (in Carrier and Wei, arXiv:cond-mat/0403409), while its gaps are usually too narrow, and its spin splittings have had only one test against measurement (Sakano et al., arXiv:1205.3005)."}, "notes": ["The bands, and so the gap, were made self-consistent with spin–orbit coupling, with no atom moved.", "The remaining notes are on the crystal's structure and ground state.", "r²SCAN+rVV10 puts Cu's and Ag's filled d levels too high, so such a compound's gap is typically 0.6 to 1.1 eV too narrow, and can close.", "With spin–orbit coupling a gap in r²SCAN+rVV10 is usually too narrow, so it needn't be nearer the real one than the gap without."], "caution": "Some of these results are doubtful; see the notes after them.", "structure": {"cell": {"a": 6.219, "c": 12.655}, "sites": [["Cu", "2a", 0, 0, 0], ["Cd", "4d", 0, 0.5, 0.25], ["Ga", "2b", 0, 0, 0.5], ["Te", "8i", 0.246, 0.246, 0.1125]], "relaxed_in": "r²SCAN+rVV10", "starting_structure": "a calculated one from the Materials Project"}, "values": {"r²SCAN_gap_without_the_coupling_eV": 0.82, "r²SCAN_gap_with_the_coupling_eV": 0.61, "valence_top_at": "Γ", "conduction_bottom_at": "Γ", "valence_split_off_energy_eV": 0.58, "valence_spin_splitting_meV": 0, "valence_spin_splitting_coefficient_α_eV_Å": 0.06, "conduction_spin_splitting_meV": 0, "conduction_spin_splitting_coefficient_α_eV_Å": "under 0.05"}, "ground_state": {"method": "r²SCAN+rVV10", "program": "dft", "energy_above_hull_meV_per_atom": 24, "magnetic_order": "none"}, "notes_on_the_results": {"notes": ["r²SCAN's gap with the coupling, 0.61 eV, is well under HSE06's with spin–orbit coupling, 1.06, which can make the spin splittings many times too large.", "Without the coupling, the valence edge at Γ has three levels within 20 meV. With it, the second pair of levels there lies 32 meV lower than the first, and the third 601 meV lower. That fits one threefold level which the crystal field has split, with a split-off energy of 584 meV, though the levels' orbitals weren't examined.", "Without the coupling, the conduction edge isn't a threefold level that lies clear of the other bands, so it gets no split-off energy.", "Spins at the valence edge: the band's two branches lie within 1 meV of each other. Near Γ they part by 2αk, with a linear coefficient α of 0.06 eV Å across [0 0 1] and next to nothing along it. The two branches carry next to no spin.", "Spins at the conduction edge: the band's two branches lie within 1 meV of each other. Near Γ they have no splitting that is linear in k, or one with a coefficient under 0.05 eV Å."]}, "run_times": {"this_property": ["r²SCAN single point, 2 runs (8 atoms): 11 s (36 k-points) and 21 s (147 k-points) on 4 vCPUs.", "r²SCAN single point with band energies, 2 runs (8 atoms, 5×5×5 k-mesh): 16 s (bands at 3 k-points) and 51 s (bands at 61 k-points) on 4 vCPUs (AMD EPYC).", "r²SCAN+SOC single point with band energies (8 atoms, 75 k-points, with a search for the band edges): 67 s on 16 vCPUs (AMD EPYC).", "Together these used 24 vCPU-minutes."]}}